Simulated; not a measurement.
{"formula": "MgPt6Zn5", "space_group": "Immm", "property": "Bader charges", "method": {"name": "r²SCAN, with Bader's analysis of the density", "program": "our DFT code", "known_error": "In our tests on over 100 crystals, our DFT code's and VASP's mean charges of an element differed by 0.01 e in the median, and by about 0.3 e at most, in perchlorates, where our DFT code's match a calculation with all the electrons."}, "notes": ["Sites are numbered by element in the order of the structure's list, and are given only where an element's atoms differ by 0.05 e or more.", "A Bader charge is not an oxidation state: in a salt it's usually smaller, and in an alloy it also counts how the atoms share the space.", "Our own script averages the atoms' charges, and gives any maximum of the density on a bond between two like atoms of a non-metal or metalloid to those atoms.", "Electrons between the atoms, as in an electride, count as an atom's unless the density has a maximum there.", "The values leave out spin–orbit coupling."], "structure": {"cell": {"a": 4.053, "b": 6.974, "c": 12.17}, "sites": [["Mg", "2a", 0, 0, 0], ["Pt", "4h", 0, 0.2419, 0.5], ["Pt", "8l", 0, 0.2541, 0.1679], ["Zn", "2d", 0.5, 0, 0.5], ["Zn", "4i", 0, 0, 0.3306], ["Zn", "4j", 0.5, 0, 0.1636]], "relaxed_in": "r²SCAN", "starting_structure": "a calculated one from the Alexandria database"}, "values": {"mean_charges_e": {"Mg": 1.64, "Pt": -0.8, "Zn": 0.64}, "charges_of_unlike_sites_e": {"Pt1": -0.87, "Pt2": -0.77, "Zn1": 0.67, "Zn2": 0.66, "Zn3": 0.59}, "mean_basin_volumes_Å3": {"Mg": 4.9, "Pt": 19.2, "Zn": 10.3}}, "ground_state": {"method": "r²SCAN", "program": "our DFT code", "energy_above_hull_meV_per_atom": 0, "magnetic_order": "none"}, "run_times": {"this_property": ["Our DFT code, r²SCAN single point with Bader charges (12 atoms, 480 k-points): 43 s on 4 vCPUs (AMD EPYC)."]}}